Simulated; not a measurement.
{"formula": "Y3RuO6", "space_group": "R-3", "property": "dielectric response", "method": {"name": "r²SCAN finite displacements for the vibrations and the Born charges, by forces and Berry phases, and HSE06 perturbation theory for the electronic permittivity, at 0 K, in its magnetic order", "program": "dft", "known_error": "In our tests of this method on magnetic insulators in which HSE06 gave a value, most of them with a U, the electronic permittivity was typically 5% from the measured one (12 crystals, whose mean errors reached 10%), and the static one typically 7% (15, many measured at room temperature, whose mean errors reached 21%), but no tested crystal had a moment on a 4d or 5d metal."}, "notes": ["Perturbation theory here doesn't take r²SCAN with spin, so the electronic permittivity is HSE06's, on the same structure.", "The indices and the reflectance, at normal incidence, hold well below the gap and above the vibrations, and the polarisability is by Clausius and Mossotti's relation. A single permittivity is a mean over directions, and the single index and the reflectance follow from the mean electronic permittivity. The principal indices are listed lowest first, and the birefringence is their spread.", "Tensors have x along a and y in the plane of a and b, and a Born tensor is that of the atom at its site's listed position, with a row for each direction of the field. An element's sites are numbered in the structure's order.", "The listed frequencies are harmonic, at Γ and transverse, with each degenerate set given once. Stability away from Γ wasn't calculated.", "The remaining notes are on the crystal's structure and ground state.", "r²SCAN can choose the wrong magnetic order, or give one to a crystal that really has none."], "caution": "Some of these results are doubtful; see the notes after them.", "values": {"static_permittivity": 15.2, "electronic_permittivity": 4.61, "ionic_permittivity": 10.6, "refractive_index": 2.15, "principal_refractive_indices": [2.048, 2.195, 2.195], "birefringence": 0.148, "reflectance_below_the_gap": 0.133, "electronic_polarisability_Å3_per_formula_unit": 17.0, "static_permittivity_tensor": [[15.7, 0, 0], [0, 15.7, 0], [0, 0, 14.0]], "electronic_permittivity_tensor": [[4.82, 0, 0], [0, 4.82, 0], [0, 0, 4.19]], "born_charges_e": [{"site": "Y", "mean": 4.01, "tensor": [[3.89, -0.19, -0.41], [-0.24, 4.32, 0.25], [-0.57, 0.52, 3.83]]}, {"site": "Ru1", "mean": -0.11, "tensor": [[0.32, 0.09, 0], [-0.09, 0.32, 0], [0, 0, -0.98]]}, {"site": "Ru2", "mean": 4.61, "tensor": [[5.48, -0.1, 0], [0.1, 5.48, 0], [0, 0, 2.87]]}, {"site": "O1", "mean": -2.25, "tensor": [[-2.08, 0.24, -0.27], [0.32, -2.95, 0.53], [-0.33, 0.58, -1.73]]}, {"site": "O2", "mean": -2.51, "tensor": [[-2.11, 0.45, -0.26], [0.42, -3.0, 0.74], [-0.21, 0.83, -2.41]]}], "infrared_active_frequencies_cm-1": [127, 141, 164, 173, 205, 226, 243, 250, 302, 313, 342, 357, 394, 397, 471, 474, 489, 496, 547, 561], "permittivity_that_each_adds": [0.11, 0.04, 0.59, 0.1, 0.94, 1.97, 0.1, 1.49, 0.7, 0.03, 0.0, 0.24, 2.47, 0.41, 0.21, 0.15, 0.06, 0.66, 0.22, 0.06], "other_optical_frequencies_cm-1": [133, 157, 165, 188, 223, 232, 252, 301, 311, 339, 375, 383, 413, 475, 504, 605, 606, 658], "highest_polar_longitudinal_frequency_cm-1": 662}, "structure": {"cell": {"a": 9.752, "c": 9.482}, "sites": [["Y", "18f", 0.0478, 0.2676, 0.1671], ["Ru", "3a", 0, 0, 0], ["Ru", "3b", 0, 0, 0.5], ["O", "18f", 0.032, 0.209, 0.9034], ["O", "18f", 0.0433, 0.2003, 0.3961]], "relaxed_in": "r²SCAN", "starting_structure": "a calculated one from the Alexandria database"}, "ground_state": {"method": "r²SCAN", "program": "dft", "energy_above_hull_meV_per_atom": 61, "magnetic_order": "ferromagnetic", "kind_of_order_is_decided_in_this_method": false}, "notes_on_the_results": {"notes": ["Of the 10.6 that the ions add to the mean permittivity, 2.47 comes from the vibration at 394 cm⁻¹ (kinetic energy 76% O and 21% Ru), 1.97 from that at 226 cm⁻¹ (45% Ru, 32% Y and 23% O) and 1.49 from that at 250 cm⁻¹ (50% Y, 28% Ru and 22% O). The lowest vibration that adds 0.1 or more is at 127 cm⁻¹ (78% Y and 13% Ru), and adds 0.11. The polar vibrations' mean frequency, weighted by what each adds and taken over inverse squares, is 262 cm⁻¹.", "The lowest optical vibration's kinetic energy is 78% Y and 13% Ru, and the highest one's 99% O.", "Where the gap without exact exchange is narrow or closed, as it is here, HSE06's electronic permittivity can be far off.", "The structure's symmetry forbids piezoelectricity.", "For comparison, the crystal was relaxed again and calculated wholly in PBEsol, with a U of 3.5 eV on Ru. Its volume there is 1.6% smaller. Its gap on the k-mesh is then 1.65 eV. That gives a mean electronic permittivity of 5.27 and a static one of 15.3, with the lowest vibration at 127 cm⁻¹. That relaxation, and any run in PBEsol with phonons or Berry phases, count in this record's times, but not in its values.", "The remaining notes are on the crystal's structure and ground state.", "The magnetic order is undecided, since the lowest states are too close to rank with confidence.", "The gap depends on the order: in r²SCAN and on the same k-points, another state, with opposed spins and no net moment, has a gap that is 0.08 eV wider.", "Without a U, the gap in r²SCAN of a compound with moments on an open d shell can be several times too narrow.", "The ground state leaves out spin–orbit coupling, which is strong on Ru, and can change or remove the moments, and with them the order and any gap."]}, "run_times": {"this_property": ["r²SCAN finite-difference Γ-point phonons with their ground state (20 atoms, 160 k-points, spin-polarised): 9.9 min on 16 vCPUs (AMD EPYC).", "r²SCAN single point with Berry-phase polarisation, 21 runs (20 atoms, 6×6×6 k-mesh, spin-polarised): 16 to 81 s each on 16 vCPUs (AMD EPYC), summing to 22 min.", "HSE06 single point (20 atoms, 54 k-points, spin-polarised): 42 s on 16 vCPUs (AMD EPYC).", "HSE06 DFPT permittivity and Born charges with their ground state (20 atoms, 54 k-points, further k-points of its own for the field's response, spin-polarised): 6.7 min on 32 vCPUs (AMD EPYC).", "PBEsol+U single point, 5 runs (20 atoms, spin-polarised): from 12 s (54 k-points) to 36 s (160 k-points) on 4 vCPUs, summing to 1.8 min.", "PBEsol+U search for the lowest filling of the orbitals, 2 runs (20 atoms, 3×3×3 k-mesh, spin-polarised, light settings): 4 to 44 s each on 4 vCPUs (AMD EPYC 9R45).", "PBEsol+U relaxation (20 atoms, 54 k-points, spin-polarised, 6 steps): 80 s on 4 vCPUs (AMD EPYC 7R43).", "PBEsol+U single point with band energies, 3 runs (20 atoms, 160 k-points, spin-polarised): from 46 s (bands at 25 k-points) to 2.0 min (bands at 15 k-points) on 4 vCPUs, summing to 4.2 min.", "PBEsol+U DFPT Γ-point phonons, permittivity and Born charges with their ground state (20 atoms, 81 k-points, further k-points of its own for the field's response, spin-polarised): 3.3 min on 16 vCPUs (AMD EPYC).", "Together these used 14 vCPU-hours."]}}